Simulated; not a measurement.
{"formula": "Ba2UMg2As4", "space_group": "C2/m", "property": "orbital make-up of the electronic states", "method": {"name": "r²SCAN+rVV10, with Löwdin's projections of the states", "program": "our DFT code", "known_error": "In our tests on 61 crystals, our DFT code and VASP agreed within 0.05 eV on a centre and 1 point on a share nine times in ten, but another choice of orbitals often changes a share by 10 to 60% of itself, and typically moves a centre by 0.1 eV, or by 0.3 for an early metal's d and 0.7 for a metal's p."}, "notes": ["Our DFT code projects the states on free atoms' orbitals, made orthogonal by Löwdin's method, and our own script averages over energy, so counts and shares are approximate.", "A shell's centre is the mean energy of the middle 80% of its filled states, over all its element's atoms, and its marks are the means around their 10% and 90% points. Its count includes its share of the bonds, so a formally empty shell has one too.", "Energies are from the Fermi level, and states are counted down to −12 eV, or −17 for Ba 5p, U 6d, As 4s and As 4p. A shell may have gaps between its marks, so its centre is a mean and needn't be a level. Weight in a distant band can pull a mark far out, and the centre too.", "In reality the 5f states of U are much changed by spin–orbit coupling and by correlation, which are left out, so their figures are only a rough guide.", "Densities of states are of both spins, and are converged to about 5%, except beside narrow peaks and in dips. Those at the Fermi level are averaged over about 0.1 eV, so beside a steep edge they take in its tail.", "The rest of the states lies in shells that aren't named, such as most elements' outer s, or in no orbital, as between the atoms. Most metals' empty p shells aren't projected on, so their neighbours' counts and shares take in part of that weight.", "The empty d shell of Ba is projected on for the shares, and not for the counts.", "The d shells of Ba and U are wide enough to take in part of the neighbours' states, so their weight in the filled states and at the Fermi level can be too high.", "These states are calculated without spin–orbit coupling, which would split Ba 5p.", "The remaining notes are on the crystal's structure and ground state.", "A partly filled 5f shell has several states in r²SCAN, and a calculation can end in one that is up to 0.1 eV per atom above the lowest, with another gap and another ranking of the magnetic orders. In our tests, r²SCAN's volumes for metals with moments on uranium ran from 4% too small to 7% too large.", "DFT can miss strong correlation in the 5f bands of uranium, so the real states at the Fermi level may be quite different.", "r²SCAN+rVV10 can give a metal moments that are too large, or that the real one lacks, and can choose the wrong order."], "caution": "The crystal's structure or ground state is in some doubt; see the notes after the results.", "values": {"filled_shells": {"Ba 5p": {"electrons_per_atom": 6.0, "centre_eV": -13.91, "lower_mark_eV": -14.2, "upper_mark_eV": -13.4}, "U 6d": {"electrons_per_atom": 2.6, "centre_eV": null, "lower_mark_eV": null, "upper_mark_eV": -1.6}, "U 5f": {"electrons_per_atom": 2.9, "centre_eV": -0.88, "lower_mark_eV": -2.0, "upper_mark_eV": -0.2}, "As 4s": {"electrons_per_atom": 1.7, "centre_eV": -10.35, "lower_mark_eV": -10.9, "upper_mark_eV": -8.8}, "As 4p": {"electrons_per_atom": 4.5, "centre_eV": -2.31, "lower_mark_eV": -3.9, "upper_mark_eV": -1.3}}, "states_at_the_fermi_level_per_eV_per_atom": 0.21, "mean_states_per_eV_per_atom_in_ranges_from_the_fermi_level": {"−1.5 to 0 eV": 0.46, "−0.3 to 0 eV": 0.17, "0 to 0.3 eV": 0.17, "0 to 1.5 eV": 0.54}, "shares_at_the_fermi_level_percent": {"U 5f": 72, "As 4p": 14, "Ba 5d": 7, "U 6d": 4, "the rest": 3}, "states_at_the_fermi_level_per_eV_per_atom_of_its_element": {"Ba 5d": 0.063, "U 6d": 0.075, "U 5f": 1.34, "As 4s": 0.002, "As 4p": 0.067}}, "structure": {"cell": {"a": 15.74, "b": 4.336, "c": 7.675, "beta": 109.16}, "sites": [["Ba", "4i", 0.1312, 0, 0.5615], ["U", "2a", 0, 0, 0], ["Mg", "4i", 0.3238, 0, 0.0053], ["As", "4i", 0.2042, 0, 0.1952], ["As", "4i", 0.4868, 0, 0.2421]], "relaxed_in": "r²SCAN+rVV10", "starting_structure": "a calculated one from the Alexandria database"}, "ground_state": {"method": "r²SCAN+rVV10", "program": "our DFT code", "energy_above_hull_meV_per_atom": 14, "magnetic_order": "antiferromagnetic"}, "notes_on_the_results": {"notes": ["Part of U 6d lies far down, among the s bands, which pull its lower mark down to −10.4 eV, and can pull its centre too, which comes out at −3.66 eV, so neither is given as a value.", "Within 1.5 eV of the Fermi level the density of states, per eV and atom and averaged over about 0.1 eV, is highest (1.38) at the upper end of that range. Within 1.5 eV of the Fermi level it is lowest (0.088) at −0.55 eV.", "The remaining notes are on the crystal's structure and ground state.", "The ground state's moments on uranium are the spins alone, without the orbital moments that spin–orbit coupling brings. The real moments on uranium, and their order, may be quite different, and in many such metals they vanish."]}, "run_times": {"this_property": ["Our DFT code, r²SCAN+rVV10 single point with density of states, 2 runs (18 atoms, 9×9×9 k-mesh, 16×16×16 k-mesh for the density of states, spin-polarised): 17 to 21 min each on 16 vCPUs (Intel Xeon).", "Of these, the runs added for the analysis of the shells (methods run: r²SCAN+rVV10) used 5.5 vCPU-hours.", "Of these, the runs added for the analysis of the Fermi level (methods run: r²SCAN+rVV10) used 4.4 vCPU-hours.", "A calculation may also rest on runs that weren't added for it."]}}